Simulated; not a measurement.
{"formula": "Ca3Hf2ZrN6", "space_group": "C2/m", "property": "electric field gradients and quadrupole couplings", "method": {"name": "r²SCAN", "program": "dft", "known_error": "In our tests on 74 crystals, 83 quadrupole couplings of various elements lay typically 10% from the measured ones, and within 25% four times in five, though small ones can be far off."}, "notes": ["The gradients are for atoms at rest. Vzz is the tensor's principal value of largest size. A coupling is the size of eQVzz/h, for the isotope's tabulated quadrupole moment Q (Stone, IAEA, INDC(NDS)-0833, 2021). A site's number counts its element's sites in the structure's order.", "Spin–orbit coupling is left out, which can move the gradients at and beside Hf. In our tests it moved some heavy elements' by next to nothing, and Bi's in Bi₂Se₃ by over half."], "caution": "Some of these results are doubtful; see the notes after them.", "values": {"sites": {"Ca1": {"Vzz_1e21_V_per_m2": -2.38, "asymmetry": 0.06, "isotope": "43Ca", "quadrupole_coupling_size_MHz": 2.35, "highest_NQR_line_MHz": 0.503}, "Ca2": {"Vzz_1e21_V_per_m2": -2.36, "asymmetry": 0.03, "isotope": "43Ca", "quadrupole_coupling_size_MHz": 2.33, "highest_NQR_line_MHz": 0.499}, "Hf": {"Vzz_1e21_V_per_m2": 6.77, "asymmetry": 0.0, "isotope": "177Hf", "quadrupole_coupling_size_MHz": 552, "highest_NQR_line_MHz": 118}, "Zr": {"Vzz_1e21_V_per_m2": 3.36, "asymmetry": 0.01, "isotope": "91Zr", "quadrupole_coupling_size_MHz": 14.3, "highest_NQR_line_MHz": 4.29}, "N1": {"Vzz_1e21_V_per_m2": 0.192, "asymmetry": 0.99, "isotope": "14N", "quadrupole_coupling_size_MHz": 0.095, "highest_NQR_line_MHz": 0.095}, "N2": {"Vzz_1e21_V_per_m2": -0.19, "asymmetry": 0.93, "Vzz_axis": "at 73° to its shortest bond (to Hf)", "isotope": "14N", "quadrupole_coupling_size_MHz": 0.094, "highest_NQR_line_MHz": 0.092}}}, "structure": {"cell": {"a": 5.697, "b": 9.867, "c": 5.901, "beta": 108.77}, "sites": [["Ca", "2a", 0, 0, 0], ["Ca", "4g", 0, 0.3333, 0], ["Hf", "4h", 0, 0.1667, 0.5], ["Zr", "2d", 0, 0.5, 0.5], ["N", "4i", 0.2357, 0, 0.7136], ["N", "8j", 0.2389, 0.3322, 0.7136]], "relaxed_in": "r²SCAN", "starting_structure": "a calculated one from the Alexandria database"}, "ground_state": {"method": "r²SCAN", "program": "dft", "energy_above_hull_meV_per_atom": 1, "magnetic_order": "none"}, "notes_on_the_results": {"notes": ["By Löwdin's projections, N1's p orbital along the axis of Vzz holds 1.43 electrons, and the two across it 1.44 each on average; N2's p orbital along the axis of Vzz holds 1.44 electrons, and the two across it 1.44 each on average. These counts move charge from anions to cations, so they compare only between sites with like neighbours, and to about 0.03 electron. In our tests an imbalance of under 0.2 electron followed the gradient poorly.", "Where the asymmetry is near 1, Vzz's sign and axis say little.", "The remaining notes are on the crystal's structure and ground state.", "At its size, the gap in r²SCAN is typically 20 to 40% too narrow, by our tests, and can be under half the real one."]}, "run_times": {"this_property": ["r²SCAN single point with electric field gradients (12 atoms, 256 k-points): 19 s on 4 vCPUs (AMD EPYC).", "r²SCAN single point (12 atoms, 256 k-points): 20 s on 4 vCPUs (AMD EPYC).", "Together these used 2.6 vCPU-minutes."]}}